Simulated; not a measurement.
{"formula": "PdTeSe4", "space_group": "C2/m", "property": "band gap", "method": {"name": "HSE06, without phonons or spin–orbit coupling, but for the values that name the coupling", "program": "dft", "known_error": "In our tests HSE06 closed several narrow gaps, of up to 0.3 eV, and an optical one of 0.75 eV. A zero can also be false where the real crystal has a lower symmetry."}, "notes": ["The calculation keeps the crystal's symmetry, so it could miss a gap that needs orbitals or charges to order, or atoms to pair."], "structure": {"cell": {"a": 11.629, "b": 3.756, "c": 8.367, "beta": 125.11}, "sites": [["Pd", "2a", 0, 0, 0], ["Te", "2d", 0, 0.5, 0.5], ["Se", "4i", 0.1527, 0, 0.8008], ["Se", "4i", 0.3529, 0, 0.7804]], "relaxed_in": "r²SCAN+rVV10", "starting_structure": "a calculated one from the Alexandria database"}, "values": {"band_gap_eV": 0.0, "band_gap_with_spin_orbit_eV": 0.0}, "ground_state": {"method": "r²SCAN+rVV10", "program": "dft", "energy_above_hull_meV_per_atom": 57, "band_gap_eV": 0.0, "band_gap_with_spin_orbit_eV": 0.0, "magnetic_order": "none"}, "notes_on_the_results": {"notes": ["The bands touch, cross or nearly do, so any gap is under 0.05 eV.", "The band edges aren't followed once the gap has closed, so how far the bands overlap or have crossed is unknown.", "When HSE06 is made self-consistent with spin–orbit coupling, any gap is still under 0.05 eV."]}, "run_times": {"this_property": ["HSE06 single point with band energies (6 atoms, 108 k-points, bands at 10 k-points): 23 s on 16 vCPUs (AMD EPYC).", "HSE06 single point (6 atoms, 108 k-points): 12 s on 16 vCPUs (AMD EPYC).", "HSE06+SOC single point with band energies (6 atoms, 108 k-points, bands at 4 k-points): 5.5 min on 16 vCPUs (Intel Xeon).", "Together these used 98 vCPU-minutes."]}}